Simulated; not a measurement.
{"formula": "Cs2O2", "space_group": "Immm", "property": "Bader charges", "method": {"name": "r²SCAN+rVV10, with Bader's analysis of the density", "program": "our DFT code", "known_error": "In our tests on over 100 crystals, our DFT code's and VASP's mean charges of an element differed by 0.01 e in the median, and by about 0.3 e at most, in perchlorates, where our DFT code's match a calculation with all the electrons."}, "notes": ["A Bader charge is not an oxidation state: in a salt it's usually smaller, and in an alloy it also counts how the atoms share the space.", "Our own script averages the atoms' charges, and gives any maximum of the density on a bond between two like atoms of a non-metal or metalloid to those atoms.", "The remaining notes are on the crystal's structure and ground state.", "The gap in r²SCAN+rVV10 is typically 20 to 30% too narrow, by our tests."], "structure": {"cell": {"a": 4.258, "b": 6.384, "c": 7.483}, "sites": [["Cs", "4i", 0, 0, 0.2517], ["O", "4g", 0, 0.383, 0]], "relaxed_in": "r²SCAN+rVV10", "starting_structure": "a measured one from the Crystallography Open Database"}, "values": {"mean_charges_e": {"Cs": 0.8, "O": -0.8}, "mean_basin_volumes_Å3": {"Cs": 34.6, "O": 15.5}}, "ground_state": {"method": "r²SCAN+rVV10", "program": "our DFT code", "energy_above_hull_meV_per_atom": 0, "magnetic_order": "none"}, "run_times": {"this_property": ["Our DFT code, r²SCAN+rVV10 single point with Bader charges (4 atoms, 360 k-points): 8 s on 4 vCPUs (AMD EPYC)."]}}